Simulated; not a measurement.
{"material": "Pm-3m ErMg(100) on Fm-3m Co(100)", "family": "joints between two conductors", "design": {"substrate": "Co Fm-3m", "film": "ErMg", "fit": 1}, "method": "One abrupt interface between two stoichiometric slabs in vacuum, at 0 K, with the film strained to the substrate. Indices are on the axes of each space group's standard setting. Each crystal was relaxed beforehand in r²SCAN+rVV10 in VASP. The learned potential PET-MAD ranked its faces and endings, and with D3 chose the arrangement, and but for magnetic metals and some other magnets set the film's thinning and inner displacements and each slab's far face, which DFT holds as they are. r²SCAN+rVV10 in our DFT code (PAW, 480 eV, dipole correction) relaxed up to 6 Å on each side of the interface, and the same atoms of each slab alone, for up to three pairs of endings. The values are those of the pair with the highest work of separation less the cost of its two cuts, which is the potential's less what the bare slabs gain in DFT.", "check_against_measurements": {"summary": "The works were compared with published values for 30 pairs. The 6 pairs of solid elements, whose values rest on estimated surface energies, were 0.27 J/m² off (root mean square), but the 24 of a metal on a carbide, nitride or boride, mostly measured as liquid drops and then raised by 28% (the median by which the solid metals' calculated surface energies exceed their liquids' measured surface tensions), were 1.3 J/m² too high on average, and their differences hardly beat predicting none (1.15 against 1.26 J/m²). The work functions of 41 faces, nearly all of elements, were 0.31 eV off, and 0.11 eV too low on average. Works between other compounds, and the distance, are unchecked. About a fifth of the library was added after this comparison: most of its magnets, ordered alloys and semimetals, every crystal of over 24 atoms, and those with Pr, Nd or a noble gas.", "properties": {"work of separation": {"bar": "missed, with an error in a change of 1.18 J/m², against a bar of 0.45 and 1.44 for predicting no change", "least_change_taken_as_resolved": "1.45 J/m²"}, "contact potential": {"bar": "missed, with an error in a change of 0.41 eV, against a bar of 0.30 and 0.82 for predicting no change", "least_change_taken_as_resolved": "0.45 eV"}}}, "warnings": ["The 4f electrons of Er are held in the core, as for a trivalent atom, by pslibrary's PAW files with an added f projector that was set by agreement with VASP.", "Nothing tests how far the two crystals would react in time, or whether this interface could be grown. Other faces, endings or oxygen contents can give very different values."], "caution": "Some of these results are doubtful; see the notes after them.", "substrate": {"formula": "Co", "space_group": "Fm-3m", "lattice_lengths_A": [3.502, 3.502, 3.502], "face": "(100)", "cells_in_the_ending": 1, "outer_planes_before_relaxing": "Co, Co at 1.8 Å", "bare_work_function_eV": 4.53}, "film": {"formula": "ErMg", "space_group": "Pm-3m", "lattice_lengths_A": [3.749, 3.749, 3.749], "face": "(100)", "cells_in_the_ending": 1, "outer_planes_before_relaxing": "Er, Mg at 1.9 Å", "on_the_relaxed_bare_face": "each element's outermost atom lies at a depth of 0.0 Å for Er and 1.8 Å for Mg", "note": "The lattice lengths are the unstrained crystal's, and the bare levels the strained film's.", "bare_work_function_eV": 3.1}, "fit": "4 cells of ErMg(100) on 9 of Co(100), with [001] along [011], in 55.2 Å² and 95 atoms; the film is strained by −0.9% and −0.9% in the plane and +1.2% along its normal", "values": {"work_of_separation_J_per_m2": 3.2, "shortest_distance_across_A": 2.52, "contact_potential_eV": -1.42}, "standard_errors": {}, "definitions": {"work_of_separation_J_per_m2": "The energy to part the interface into two relaxed slabs, with the film still strained.", "shortest_distance_across_A": "The shortest distance between an atom of the substrate and one of the film.", "contact_potential_eV": "The film's work function less the substrate's, on the bare faces that join."}, "search": ["the learned potential PET-MAD, with D3's dispersion, relaxed 32 placings of 2 pairs of endings, and has a work of separation of 4.02 J/m² for this one", "ErMg ends, before relaxing and in one cell of its face, in Er, Mg at 1.9 Å", "the potential has no spin, and was given Ni in place of Co and Y in place of Er", "in the search, ferromagnetic Co kept its bulk's structure throughout"], "other_endings": ["in the same DFT with ErMg ending in Mg, Er at 1.9 Å, which ranks 0.98 J/m² behind: contact potential −0.97 eV and work of separation 2.24 J/m², with a bare work function of 3.56 eV for ErMg and Mg–Co nearest across (its joined cell's furthest atom, of Er, moved 1.06 Å)"], "bonding": "shortest distance across 2.52 Å (Er–Co, the film's atom first); contacts within 1.17 times their covalent radii and 0.7 Å of both atoms' shortest: Er–Co 25.4 per nm² at 2.52–3.09 Å", "structure": {"cell_A": [[7.429, 0.0, 0.0], [0.0, 7.429, 0.0], [0.0, 0.0, 40.32]], "symbols": "Co Co Co Co Co Co Co Co Co Co Co Co Co Co Co Co Co Co Co Co Co Co Co Co Co Co Co Co Co Co Co Co Co Co Co Co Co Co Co Co Co Co Co Co Co Co Co Co Co Co Co Co Co Co Co Co Co Co Co Co Co Co Co Mg Er Mg Er Mg Er Mg Er Mg Er Mg Er Mg Er Mg Er Mg Er Mg Er Mg Er Mg Er Mg Er Mg Er Mg Er Mg Er", "substrate_atoms": 63, "positions_from_the_learned_potential_A": [[0.0, 0.0, 6.96], [1.24, 1.24, 8.71], [0.0, 0.0, 10.46], [1.24, 1.24, 12.21], [0.0, 0.0, 13.97], [1.24, 1.24, 15.72], [0.0, 0.0, 17.47], [0.0, 2.48, 6.96], [1.24, 3.71, 8.71], [0.0, 2.48, 10.46], [1.24, 3.71, 12.21], [0.0, 2.48, 13.97], [1.24, 3.71, 15.72], [0.0, 2.48, 17.47], [0.0, 4.95, 6.96], [1.24, 6.19, 8.71], [0.0, 4.95, 10.46], [1.24, 6.19, 12.21], [0.0, 4.95, 13.97], [1.24, 6.19, 15.72], [0.0, 4.95, 17.47], [2.48, 0.0, 6.96], [3.71, 1.24, 8.71], [2.48, 0.0, 10.46], [3.71, 1.24, 12.21], [2.48, 0.0, 13.97], [3.71, 1.24, 15.72], [2.48, 0.0, 17.47], [2.48, 2.48, 6.96], [3.71, 3.71, 8.71], [2.48, 2.48, 10.46], [3.71, 3.71, 12.21], [2.48, 2.48, 13.97], [3.71, 3.71, 15.72], [2.48, 2.48, 17.47], [2.48, 4.95, 6.96], [3.71, 6.19, 8.71], [2.48, 4.95, 10.46], [3.71, 6.19, 12.21], [2.48, 4.95, 13.97], [3.71, 6.19, 15.72], [2.48, 4.95, 17.47], [4.95, 0.0, 6.96], [6.19, 1.24, 8.71], [4.95, 0.0, 10.46], [6.19, 1.24, 12.21], [4.95, 0.0, 13.97], [6.19, 1.24, 15.72], [4.95, 0.0, 17.47], [4.95, 2.48, 6.96], [6.19, 3.71, 8.71], [4.95, 2.48, 10.46], [6.19, 3.71, 12.21], [4.95, 2.48, 13.97], [6.19, 3.71, 15.72], [4.95, 2.48, 17.47], [4.95, 4.95, 6.96], [6.19, 6.19, 8.71], [4.95, 4.95, 10.46], [6.19, 6.19, 12.21], [4.95, 4.95, 13.97], [6.19, 6.19, 15.72], [4.95, 4.95, 17.47], [4.02, 4.97, 33.36], [2.16, 6.83, 31.35], [4.02, 4.97, 29.39], [2.16, 6.83, 27.46], [4.02, 4.97, 25.56], [2.17, 6.84, 23.6], [4.07, 4.97, 21.72], [2.1, 6.74, 19.64], [0.31, 4.97, 33.36], [5.88, 6.83, 31.35], [0.31, 4.97, 29.39], [5.88, 6.83, 27.46], [0.31, 4.97, 25.56], [5.87, 6.84, 23.64], [0.25, 4.96, 21.76], [5.94, 6.75, 19.55], [4.02, 1.26, 33.36], [2.16, 3.12, 31.35], [4.02, 1.26, 29.39], [2.16, 3.12, 27.46], [4.02, 1.26, 25.56], [2.17, 3.11, 23.61], [4.06, 1.27, 21.67], [2.1, 3.22, 19.63], [0.31, 1.26, 33.36], [5.88, 3.12, 31.35], [0.31, 1.26, 29.39], [5.88, 3.12, 27.46], [0.31, 1.26, 25.56], [5.87, 3.11, 23.65], [0.27, 1.27, 21.7], [5.94, 3.2, 19.54]], "relaxed_positions_A": [[0.0, 0.0, 6.96], [1.24, 1.24, 8.71], [0.0, 0.0, 10.46], [1.24, 1.24, 12.21], [-0.01, -0.02, 13.98], [1.21, 1.24, 15.65], [0.05, 0.06, 17.52], [0.0, 2.48, 6.96], [1.24, 3.71, 8.71], [0.0, 2.48, 10.46], [1.24, 3.71, 12.21], [-0.01, 2.5, 13.98], [1.22, 3.73, 15.76], [0.05, 2.42, 17.53], [0.0, 4.95, 6.96], [1.24, 6.19, 8.71], [0.0, 4.95, 10.46], [1.24, 6.19, 12.21], [-0.01, 4.95, 13.99], [1.22, 6.18, 15.76], [0.04, 4.96, 17.69], [2.48, 0.0, 6.96], [3.71, 1.24, 8.71], [2.48, 0.0, 10.46], [3.71, 1.24, 12.21], [2.47, -0.02, 13.97], [3.74, 1.24, 15.58], [2.52, 0.07, 17.29], [2.48, 2.48, 6.96], [3.71, 3.71, 8.71], [2.48, 2.48, 10.46], [3.71, 3.71, 12.21], [2.47, 2.5, 13.97], [3.73, 3.73, 15.7], [2.52, 2.4, 17.3], [2.48, 4.95, 6.96], [3.71, 6.19, 8.71], [2.48, 4.95, 10.46], [3.71, 6.19, 12.21], [2.46, 4.95, 13.98], [3.73, 6.17, 15.69], [2.51, 4.96, 17.49], [4.95, 0.0, 6.96], [6.19, 1.24, 8.71], [4.95, 0.0, 10.46], [6.19, 1.24, 12.21], [4.98, -0.02, 13.97], [6.2, 1.24, 15.73], [4.87, 0.07, 17.41], [4.95, 2.48, 6.96], [6.19, 3.71, 8.71], [4.95, 2.48, 10.46], [6.19, 3.71, 12.21], [4.98, 2.49, 13.97], [6.2, 3.72, 15.82], [4.87, 2.41, 17.42], [4.95, 4.95, 6.96], [6.19, 6.19, 8.71], [4.95, 4.95, 10.46], [6.19, 6.19, 12.21], [4.98, 4.95, 13.98], [6.2, 6.18, 15.82], [4.88, 4.96, 17.61], [4.02, 4.97, 33.25], [2.16, 6.83, 31.24], [4.02, 4.97, 29.27], [2.16, 6.83, 27.35], [4.02, 4.97, 25.45], [2.17, 6.84, 23.57], [4.01, 4.97, 21.7], [2.09, 6.75, 19.67], [0.3, 4.97, 33.25], [5.87, 6.83, 31.24], [0.3, 4.97, 29.27], [5.87, 6.83, 27.35], [0.3, 4.97, 25.45], [5.86, 6.84, 23.58], [0.31, 4.97, 21.74], [5.94, 6.74, 19.69], [4.02, 1.26, 33.25], [2.16, 3.12, 31.24], [4.02, 1.26, 29.27], [2.16, 3.12, 27.35], [4.02, 1.26, 25.45], [2.17, 3.1, 23.58], [4.02, 1.26, 21.66], [2.09, 3.2, 19.67], [0.3, 1.26, 33.25], [5.87, 3.12, 31.24], [0.3, 1.26, 29.27], [5.87, 3.12, 27.35], [0.3, 1.26, 25.45], [5.86, 3.1, 23.58], [0.3, 1.26, 21.69], [5.94, 3.21, 19.69]], "largest_force_eV_per_A": 0.055}, "notes_on_the_results": {"known_limit": "Where our DFT code holds a lanthanide's 4f shell in the core, it uses pslibrary's PAW files with an added f projector. That projector was set by agreement with VASP, so a repeat in VASP isn't wholly independent. "}, "run_times": ["structure search with the learned potential PET-MAD and D3 (95 atoms): 115 s on 16 vCPUs (AMD EPYC).", "r²SCAN+rVV10 relaxation of a slab in our DFT code, 2 runs (95 atoms): 3,844 to 4,122 s each on 16 vCPUs (Intel Xeon).", "r²SCAN+rVV10 relaxation of a slab in our DFT code, 4 runs (32 to 95 atoms): 33 to 399 s each on 16 vCPUs (AMD EPYC, Intel Xeon).", "r²SCAN+rVV10 single point of a slab in our DFT code, 4 runs (32 to 95 atoms): 19 to 1,450 s each on 16 vCPUs (AMD EPYC, Intel Xeon).", "r²SCAN+rVV10 single point of a slab in our DFT code (95 atoms): 9,795 s on 16 vCPUs (Intel Xeon)."]}